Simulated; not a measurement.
{"formula": "C10H9IO2S", "space_group": "P-1", "property": "Bader charges", "method": {"name": "r²SCAN+rVV10, with Bader's analysis of the density", "program": "our DFT code", "known_error": "In our tests on over 100 crystals, our DFT code's and VASP's mean charges of an element differed by 0.01 e in the median, and by about 0.3 e at most, in perchlorates, where our DFT code's match a calculation with all the electrons."}, "notes": ["Sites are numbered by element in the order of the structure's list, and are given only where an element's atoms differ by 0.05 e or more.", "A Bader charge is not an oxidation state: in a salt it's usually smaller, and in an alloy it also counts how the atoms share the space.", "Our own script averages the atoms' charges, and gives any maximum of the density on a bond between two like atoms of a non-metal or metalloid to those atoms.", "The values leave out spin–orbit coupling.", "The remaining notes are on the crystal's structure and ground state.", "In a crystal of molecules, the gap in r²SCAN+rVV10 was typically 35 to 45% narrower than by G₀W₀ in our tests."], "structure": {"cell": {"a": 8.024, "b": 7.918, "c": 8.488, "alpha": 102.09, "beta": 100.09, "gamma": 96.65}, "sites": [["C", "2i", 0.0099, 0.0136, 0.2246], ["C", "2i", 0.027, 0.5885, 0.3195], ["C", "2i", 0.0454, 0.7845, 0.551], ["C", "2i", 0.0987, 0.4698, 0.2004], ["C", "2i", 0.1088, 0.9017, 0.7007], ["C", "2i", 0.1279, 0.2509, 0.5272], ["C", "2i", 0.1359, 0.3791, 0.6771], ["C", "2i", 0.1837, 0.0472, 0.3009], ["C", "2i", 0.2456, 0.1638, 0.4527], ["C", "2i", 0.4536, 0.5611, 0.727], ["H", "2i", -0.0038, 0.3939, 0.1003], ["H", "2i", 0.0349, 0.0806, 0.8924], ["H", "2i", 0.1645, 0.3793, 0.2599], ["H", "2i", 0.1919, 0.5438, 0.1506], ["H", "2i", 0.244, 0.9301, 0.7575], ["H", "2i", 0.3794, 0.1825, 0.5121], ["H", "2i", 0.3869, 0.6428, 0.657], ["H", "2i", 0.4381, 0.3612, 0.1806], ["H", "2i", 0.4936, 0.4546, 0.6457], ["O", "2i", 0.1394, 0.6867, 0.4574], ["O", "2i", 0.3832, 0.323, 0.8967], ["S", "2i", 0.3099, 0.4722, 0.841], ["I", "2i", 0.3599, 0.9116, 0.1899]], "relaxed_in": "r²SCAN+rVV10", "starting_structure": "a measured one from the Crystallography Open Database"}, "values": {"mean_charges_e": {"C": 0.03, "H": 0.07, "O": -1.25, "S": 1.38, "I": 0.15}, "charges_of_unlike_sites_e": {"C1": 0.01, "C2": 0.46, "C3": 0.43, "C4": -0.01, "C5": 0.02, "C6": 0.0, "C7": -0.16, "C8": -0.27, "C9": 0.02, "C10": -0.2, "H1": 0.05, "H2": 0.07, "H3": 0.07, "H4": 0.07, "H5": 0.1, "H6": 0.07, "H7": 0.08, "H8": 0.11, "H9": 0.06, "O1": -1.15, "O2": -1.34}, "mean_basin_volumes_Å3": {"C": 10.2, "H": 6.5, "O": 16.4, "S": 15.4, "I": 46.3}}, "ground_state": {"method": "r²SCAN+rVV10", "program": "our DFT code", "energy_above_hull_meV_per_atom": 242, "magnetic_order": "none"}, "notes_on_the_results": {"notes": ["The remaining notes are on the crystal's structure and ground state.", "Its volume ends 7% smaller than in the measured structure from which it began. The calculation leaves out thermal and zero-point expansion."]}, "run_times": {"this_property": ["Our DFT code, r²SCAN+rVV10 single point with Bader charges (46 atoms, 96 k-points): 87 s on 16 vCPUs (Intel Xeon)."]}}